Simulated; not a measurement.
{"formula": "CdGa2I6", "space_group": "R3", "property": "electric field gradients and quadrupole couplings", "method": {"name": "r²SCAN+rVV10", "program": "dft", "known_error": "In our tests on 74 crystals, 83 quadrupole couplings of various elements lay typically 10% from the measured ones, and within 25% four times in five, though small ones can be far off."}, "notes": ["The gradients are for atoms at rest. Vzz is the tensor's principal value of largest size. A coupling is the size of eQVzz/h, for the isotope's tabulated quadrupole moment Q (Stone, IAEA, INDC(NDS)-0833, 2021). A site's number counts its element's sites in the structure's order.", "Spin–orbit coupling is left out, which can move the gradients at and beside I. In our tests it moved some heavy elements' by next to nothing, and Bi's in Bi₂Se₃ by over half.", "The remaining notes are on the crystal's structure and ground state.", "The gap of a halide in r²SCAN+rVV10 is typically 25 to 35% too narrow, by our tests."], "caution": "Some of these results are doubtful; see the notes after them.", "values": {"sites": {"Cd": {"Vzz_1e21_V_per_m2": -2.2, "asymmetry": 0.0}, "Ga1": {"Vzz_1e21_V_per_m2": -8.34, "asymmetry": 0.0, "isotope": "69Ga", "quadrupole_coupling_size_MHz": 34.5, "highest_NQR_line_MHz": 17.2}, "Ga2": {"Vzz_1e21_V_per_m2": -8.41, "asymmetry": 0.0, "isotope": "69Ga", "quadrupole_coupling_size_MHz": 34.8, "highest_NQR_line_MHz": 17.4}, "I1": {"Vzz_1e21_V_per_m2": -41.1, "asymmetry": 0.99, "isotope": "127I", "quadrupole_coupling_size_MHz": 684, "highest_NQR_line_MHz": 181}, "I2": {"Vzz_1e21_V_per_m2": -40.4, "asymmetry": 1.0, "isotope": "127I", "quadrupole_coupling_size_MHz": 672, "highest_NQR_line_MHz": 178}}}, "structure": {"cell": {"a": 7.231, "c": 22.468}, "sites": [["Cd", "3a", 0, 0, 0], ["Ga", "3a", 0, 0, 0.2802], ["Ga", "3a", 0, 0, 0.3852], ["I", "9b", -0.0042, 0.6781, 0.9115], ["I", "9b", -0.0021, 0.3189, 0.0884]], "relaxed_in": "r²SCAN+rVV10", "starting_structure": "a guess, made by putting other elements into another crystal's structure, and relaxing or resizing it with learned potentials"}, "ground_state": {"method": "r²SCAN+rVV10", "program": "dft", "energy_above_hull_meV_per_atom": 0, "magnetic_order": "none"}, "notes_on_the_results": {"notes": ["By Löwdin's projections, I1's p orbital along the axis of Vzz holds 1.92 electrons, and the two across it 1.67 each on average; I2's p orbital along the axis of Vzz holds 1.92 electrons, and the two across it 1.67 each on average. These counts move charge from anions to cations, so they compare only between sites with like neighbours, and to about 0.03 electron. In our tests such counts followed large changes of a gradient, but not always those of about 10%.", "Where the asymmetry is near 1, Vzz's sign and axis say little."]}, "run_times": {"this_property": ["r²SCAN+rVV10 single point with electric field gradients (9 atoms, 100 k-points): 52 s on 4 vCPUs (Intel Xeon).", "r²SCAN+rVV10 single point (9 atoms, 100 k-points): 64 s on 4 vCPUs (Intel Xeon).", "Together these used 7.7 vCPU-minutes."]}}